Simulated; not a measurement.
{"formula": "CaInP", "space_group": "Pnma", "property": "Bader charges", "method": {"name": "r²SCAN+rVV10, with Bader's analysis of the density", "program": "our DFT code", "known_error": "In our tests on over 100 crystals, our DFT code's and VASP's mean charges of an element differed by 0.01 e in the median, and by about 0.3 e at most, in perchlorates, where our DFT code's match a calculation with all the electrons."}, "notes": ["A Bader charge is not an oxidation state: in a salt it's usually smaller, and in an alloy it also counts how the atoms share the space.", "Our own script averages the atoms' charges, and gives any maximum of the density on a bond between two like atoms of a non-metal or metalloid to those atoms."], "caution": "The crystal's structure or ground state is in some doubt; see the notes after the results.", "values": {"mean_charges_e": {"Ca": 1.41, "In": 0.1, "P": -1.51}, "mean_basin_volumes_Å3": {"Ca": 14.5, "In": 29.9, "P": 31.4}}, "structure": {"cell": {"a": 10.81, "b": 4.17, "c": 6.728}, "sites": [["Ca", "4c", 0.093, 0.25, 0.2003], ["In", "4c", 0.1266, 0.25, 0.6816], ["P", "4c", 0.3201, 0.25, 0.4328]], "relaxed_in": "r²SCAN+rVV10", "starting_structure": "a calculated one from the Alexandria database"}, "ground_state": {"method": "r²SCAN+rVV10", "program": "our DFT code", "energy_above_hull_meV_per_atom": 95, "magnetic_order": "none"}, "notes_on_the_results": {"notes": ["The remaining notes are on the crystal's structure and ground state.", "In r²SCAN+rVV10, a gap as narrow as this crystal's is often half the real one, or less."]}, "run_times": {"this_property": ["Our DFT code, r²SCAN+rVV10 single point with Bader charges (12 atoms, 120 k-points): 26 s on 4 vCPUs (AMD EPYC)."]}}